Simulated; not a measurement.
{"formula": "La2SeS", "space_group": "P4/mmm", "property": "band gap", "method": {"name": "HSE06, without phonons or spin–orbit coupling", "program": "dft", "known_error": "In our tests HSE06 closed several narrow gaps, of up to 0.3 eV, and an optical one of 0.75 eV. A zero can also be false where the real crystal has a lower symmetry."}, "notes": ["The calculation keeps the crystal's symmetry, so it could miss a gap that needs orbitals or charges to order, or atoms to pair."], "values": {"band_gap_eV": 0.0}, "structure": {"cell": {"a": 4.227, "c": 5.977}, "sites": [["La", "1a", 0, 0, 0], ["La", "1d", 0.5, 0.5, 0.5], ["Se", "1b", 0, 0, 0.5], ["S", "1c", 0.5, 0.5, 0]], "relaxed_in": "r²SCAN+rVV10", "starting_structure": "a calculated one from the Open Quantum Materials Database"}, "ground_state": {"method": "r²SCAN+rVV10", "program": "dft", "energy_above_hull_meV_per_atom": 22, "band_gap_eV": 0.0, "magnetic_order": "none"}, "notes_on_the_results": {"notes": ["The remaining notes are on the crystal's structure and ground state.", "The crystal lies 22 meV per atom above another structure of this formula, one from Alexandria in space group R-3m."]}, "run_times": {"this_property": ["HSE06 single point with band energies (4 atoms, 245 k-points, bands at 9 k-points): 20 s on 16 vCPUs (Intel Xeon)."]}}